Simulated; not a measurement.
{"formula": "YSc2Mg3", "space_group": "P4/mmm", "property": "plasma frequency and Fermi velocity", "method": {"name": "r²SCAN", "program": "The DFT code and BoltzTraP2 26.3.1", "known_error": "In our tests on 28 metals, its plasma frequencies missed the measured ones by 13% in the median and were mostly too high, most of all in the magnets Fe and FeSn, at 1.7 and 2.6 times the measured."}, "notes": ["BoltzTraP2 interpolated the bands from 2124 irreducible k-points. The sums over the Fermi surface are at 300 K, without spin–orbit coupling, averaged over magnetic domains. The plasma frequency is Drude's, unscreened. All electrons are taken to have one mean free path λ, which isn't calculated. Correlations that make electrons heavier are left out.", "These are the figures of the magnetic order that is given, and can change much with that order."], "caution": "The crystal's structure or ground state is in some doubt; see the notes after the results.", "structure": {"cell": {"a": 3.67, "c": 11.039}, "sites": [["Y", "1a", 0, 0, 0], ["Sc", "2g", 0, 0, 0.3405], ["Mg", "1d", 0.5, 0.5, 0.5], ["Mg", "2h", 0.5, 0.5, 0.1836]], "relaxed_in": "r²SCAN", "starting_structure": "a calculated one from the Alexandria database"}, "values": {"plasma_frequency_eV": 3.43, "rms_fermi_velocity_1e5_m_per_s": 3.39, "resistivity_times_mean_free_path_1e-16_ohm_m2": 15.6, "lowest_plasma_frequency_eV": 3.21, "highest_plasma_frequency_eV": 3.53, "resistivity_times_mean_free_path_along_best_axis_1e-16_ohm_m2": 15.0, "resistivity_times_mean_free_path_along_worst_axis_1e-16_ohm_m2": 16.9, "spin_polarisation_of_current_percent": -1}, "ground_state": {"method": "r²SCAN", "program": "dft", "energy_above_hull_meV_per_atom": 10, "magnetic_order": "ferrimagnetic", "kind_of_order_is_decided_in_this_method": false}, "notes_on_the_results": {"notes": ["The plasma frequency is 3.53 eV in the ab plane and 3.21 along c, with a root mean square of 3.43.", "The resistivity times λ is 15.0 × 10⁻¹⁶ Ω m² in the ab plane and 16.9 along c, with a harmonic mean of 15.6.", "The mean plasma frequency is 2.41 eV for the majority spin and 2.43 eV for the minority spin, which add in squares. In these sums the two spins have 0.51 and 0.46 states per eV and atom, with root-mean-square velocities of 3.31 and 3.48 × 10⁵ m/s. With one relaxation time, the current's spin polarisation is 1%, in favour of the minority spin.", "The remaining notes are on the crystal's structure and ground state.", "The magnetic order is undecided, since the lowest states are too close to rank with confidence. DFT often gives a metal weak moments that the real one lacks, so this one's may not be real."]}, "run_times": {"this_property": ["r²SCAN single point with band energies, 11 runs (12 atoms, 400 k-points, spin-polarised): from 51 s (bands at 320 k-points) to 1.7 min (bands at 708 k-points) on 16 vCPUs (AMD EPYC), summing to 15 min.", "BoltzTraP2, band interpolation and Boltzmann transport, 5 runs (12 atoms): from 5 s (21 bands, 65 irreducible k-points) to 40 s (22 bands, 2,124 irreducible k-points) on 4 vCPUs (AMD EPYC), summing to 71 s.", "Together these used 4.1 vCPU-hours."]}}